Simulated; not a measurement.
{"formula": "InSe", "space_group": "R3m", "property": "a dopant's or impurity's charge states, levels and formation energy", "of": {"defect": "B on Se's site", "site": ["Se", "3a", 0, 0, 0.4938]}, "series": ["Guests on Se's site in InSe (R3m)", "B on Se's site in different crystals"], "results": {"r²SCAN+rVV10": {"method": {"name": "r²SCAN+rVV10 supercell at one k-point, searched from several starting structures in PBEsol, with more supplied afterwards, corrected for its size, and set against HSE06's band edges, with the energies of the states that are stable or nearly so from a larger supercell of 128 atoms at four k-points", "program": "VASP 6.6.1 for the supercells and the alignment of the band edges, and our DFT code for the host's permittivities, gap in HSE06 and competing phases, with our own scripts for the search, the relaxations and the size correction", "known_error": "As it's run here, against 16 measured levels of s and p elements on a site (12 in Si or Ge), this method was 0.09 eV off on average, or 7% of the gap (34% at worst), where guessing mid-gap is 31% off. That passed our mark. It gave no value for 2 more. The tests of the method as it's run here weren't blind: the calculation, and our rules for which values count, were refined after results on those cases had been seen, though nothing was fitted to them. Formation energies were checked only for 8 interstitial 3d metals in Si, and were 0.43 eV (16%) from measured ones on average, and mostly too low.", "formation_energies": "They are VASP's, all shifted by under 0.01 eV, which is our DFT code's difference from it on single points at a charge of −1, each with its own elements. That is because VASP's PAW files here are lighter."}, "values": {"host_band_gap_in_HSE06_eV": 1.16, "stable_charges": [1, 0, -1], "transition_levels": [{"charges": "+1/0", "above_valence_band_eV": 0.03, "below_conduction_band_eV": 1.13}, {"charges": "0/-1", "above_valence_band_eV": 0.38, "below_conduction_band_eV": 0.77}], "formation_energy_with_fermi_level_at_valence_band_top_eV": {"+1": 3.22, "0": 3.25, "-1": 3.63, "-2": 5.3}, "formation_energy_with_fermi_level_in_mid_gap_eV": 3.05, "growth_for_these_energies": {"favours_the_defect": "most", "chemical_potentials_from_elements_at_0_K_eV": {"B": 0.0, "Se": -1.31}, "in_equilibrium_with": ["elemental B", "elemental In"]}, "unpaired_electrons": {"+1": 0, "0": 1, "-1": 0}}, "bader_charges": {"method": "Bader's partition of r²SCAN+rVV10's density in our DFT code, on VASP's structures and spins, in units of e. They are usually much smaller than formal charges.", "by_the_cell's_charge": {"+1": {"guest": -0.71, "atom_that_it_replaces": -0.77, "nearest_neighbours": [{"element": "In", "count": 4, "mean_charge": 0.85, "in_the_perfect_crystal": 0.77}]}, "0": {"guest": -0.71, "atom_that_it_replaces": -0.77, "nearest_neighbours": [{"element": "In", "count": 4, "mean_charge": 0.8, "in_the_perfect_crystal": 0.77}]}, "−1": {"guest": -0.74, "atom_that_it_replaces": -0.77, "nearest_neighbours": [{"element": "In", "count": 4, "mean_charge": 0.77, "in_the_perfect_crystal": 0.77}]}}}, "second_code": {"method": "Our DFT code repeated the stable states in r²SCAN+rVV10 as single points on VASP's structures and spins, with its own PAW files and its own energies of the elements. It then searched each for a lower electronic state, with the spin free and the atoms held. The structures, the band edges, any change in a larger supercell and any hydrogen-like estimate are taken from the first calculation, so those aren't checked.", "levels_above_valence_band": {"(+1/0)": {"VASP_eV": 0.03, "dft_eV": 0.05, "difference_as_percent_of_the_gap": 1.9}, "(0/−1)": {"VASP_eV": 0.38, "dft_eV": 0.38, "difference_as_percent_of_the_gap": 0.3}}, "formation_energy_from_the_elements_in_mid_gap": {"VASP_eV": 4.36, "dft_eV": 4.36, "difference_as_percent": 0.1}, "search_by_charge": {"+1": "It found no state more than 0.05 eV lower.", "0": "It found no state more than 0.05 eV lower.", "−1": "It found no state more than 0.05 eV lower."}}, "g0w0": {"method": "Our DFT code ran G₀W₀ from r²SCAN, without spin–orbit coupling, on the host's own cell, with a k-mesh of 7×7×3, and on the defect's closed shells, with the supercell's 48 sites and one k-point. A closed shell's quasiparticle gives the level with the atoms held, and our own code corrects that for the cell's size, taking its charge as a point. VASP's energy of the relaxation that follows is added where an electron leaves, and subtracted where one arrives. A level that takes several electrons at once is the mean of its steps. These levels weren't converged in the cell's size or checked against measurements, and a d or f level can depend strongly on the functional from which G₀W₀ starts.", "host's_gap_eV": 1.38, "levels": {"(+1/0)": {"r²SCAN+rVV10's_level_as_percent_of_HSE06's_gap": 2, "G₀W₀'s_level_above_its_valence_band_eV": 0.23, "as_percent_of_its_gap": 17, "steps": [{"from_charge": 1, "to_charge": 0, "G₀W₀'s_level_with_the_atoms_held_eV": 1.56, "r²SCAN+rVV10's_relaxation_energy_eV": 1.34, "change_in_a_larger_supercell_eV": 0.01}]}, "(0/−1)": {"r²SCAN+rVV10's_level_as_percent_of_HSE06's_gap": 33, "no_value_in_G₀W₀": "Some of the charge went to a band."}}}}, "HSE06": {"method": {"name": "HSE06 supercell at one k-point, with the atoms relaxed from where r²SCAN+rVV10 left them after a search in PBEsol, and from the structures that were supplied afterwards, and corrected for its size, with r²SCAN+rVV10's changes of energy in a larger supercell of 128 atoms at four k-points", "program": "Our DFT code, after the semilocal runs in VASP 6.6.1, with our own scripts for the search, the relaxations and the size correction", "known_error": "As it's run here, against 18 measured levels of s and p elements on a site (13 in Si or Ge), this method was 0.08 eV off on average, or 9% of the gap (36% at worst), and mostly too high, where guessing mid-gap is 32% off. That passed our mark. The tests of the method as it's run here weren't blind: the calculation, and our rules for which values count, were refined after results on those cases had been seen, though nothing was fitted to them."}, "values": {"host_band_gap_eV": 1.15, "stable_charges": [1, 0, -1], "transition_levels": [{"charges": "+1/0", "above_valence_band_eV": 0.16, "below_conduction_band_eV": 0.98}, {"charges": "0/-1", "above_valence_band_eV": 0.34, "below_conduction_band_eV": 0.8}], "capture_of_a_carrier": {"check_of_the_relaxation_energy": {"method": "r²SCAN+rVV10 in VASP, on its own structures, corrected for each cell's size", "in_the_first_supercell_at_one_k_point_eV": 0.28, "in_128_atoms_with_four_k_points_eV": 0.3}, "charge_before": 0, "captures": "electron", "zero_phonon_line_eV": 0.8, "relaxation_energy_eV": 0.33, "mean_phonon_energy_meV": 25, "huang_rhys_factor": 12.9, "classical_barrier_to_nonradiative_capture_eV": 0.17, "emission_peak_if_radiative_eV": 0.47, "emission_width_at_300_K_eV": 0.32}}}, "DD-RSH-CAM": {"method": {"name": "DD-RSH-CAM supercell at one k-point, with the atoms relaxed from where r²SCAN+rVV10 left them after a search in PBEsol, and from the structures that were supplied afterwards, and corrected for its size, with r²SCAN+rVV10's changes of energy in a larger supercell of 128 atoms at four k-points", "program": "Our DFT code, after the semilocal runs in VASP 6.6.1, with our own scripts for the search, the relaxations and the size correction", "known_error": "As it's run here, against 16 measured levels of s and p elements on a site (13 in Si or Ge), this method was 0.10 eV off on average, or 10% of the gap (42% at worst), and mostly too high, where guessing mid-gap is 31% off. That passed our mark. It gave no value for 2 more. The tests of the method as it's run here weren't blind: the calculation, and our rules for which values count, were refined after results on those cases had been seen, though nothing was fitted to them."}, "values": {"host_band_gap_eV": 1.45, "stable_charges": [1, 0, -1], "transition_levels": [{"charges": "+1/0", "above_valence_band_eV": 0.33, "below_conduction_band_eV": 1.12}, {"charges": "0/-1", "above_valence_band_eV": 0.49, "below_conduction_band_eV": 0.96}], "capture_of_a_carrier": {"check_of_the_relaxation_energy": {"method": "r²SCAN+rVV10 in VASP, on its own structures, corrected for each cell's size", "in_the_first_supercell_at_one_k_point_eV": 0.28, "in_128_atoms_with_four_k_points_eV": 0.3}, "charge_before": 0, "captures": "electron", "zero_phonon_line_eV": 0.96, "relaxation_energy_eV": 0.33, "mean_phonon_energy_meV": 24, "huang_rhys_factor": 13.5, "classical_barrier_to_nonradiative_capture_eV": 0.3, "emission_peak_if_radiative_eV": 0.63, "emission_width_at_300_K_eV": 0.32}}}}, "formation_energy_from_the_elements_in_mid_gap": {"about": "The guest comes from its element at 0 K, and any atom that it replaces returns to its own, so no compound limits their chemical potentials. The Fermi level is in the middle of HSE06's gap, and each method has its own lowest charge there. The elements have r²SCAN's structures and magnetic orders in each method, but for weak moments and moves worth under 0.05 eV, and any change that r²SCAN found in a larger supercell is added in each. Unless it's noted otherwise, the r²SCAN and rev-vdW-DF2 values are VASP's, shifted by our DFT code's difference from it on single points in r²SCAN. The HSE06 value comes from the same code and supercells as its levels, with no dispersion forces. The rev-vdW-DF2 value comes from single points in VASP on r²SCAN's structures and spins, at each charge within 0.5 eV of the lowest in r²SCAN. HSE06's and rev-vdW-DF2's formation energies haven't been checked against measurements.", "r²SCAN+rVV10": {"program": "VASP, shifted towards our DFT code", "charge": -1, "energy_eV": 4.36}, "HSE06": {"program": "our DFT code", "charge": -1, "energy_eV": 4.32, "by_charge_with_fermi_level_at_valence_band_top_eV": {"+1": 4.38, "0": 4.54, "−1": 4.89}}, "rev-vdW-DF2": {"program": "VASP, shifted towards our DFT code", "charge": -1, "energy_eV": 3.98}, "agreement": {"on_the_sign": "they agree", "spread_eV": 0.38, "spread_as_percent_of_the_mean_size": 9}}, "explaining_quantities": {"about": "These are for the first supercell, and the charges that came out stable, except those whose energy is only an estimate. Each functional relaxes from the last one's structure, and stops once it's predicted to gain under 8 meV more (16 in r²SCAN, after its first step), so distances may be a few hundredths of an Å off its own minimum, or still the last one's. One k-point can split bonds that should be equal, by as much as 6% for a soft centre in a narrow gap, and so a splitting of that size doesn't show a real distortion. A guest's move off its site may be false too. Orbitals are Kohn–Sham ones at the supercell's one k-point, which misses the band edges, and count from that functional's own valence-band top with no correction for the cell's charge, so they aren't transition levels. The nearest atoms needn't all be bonded.", "host_band_edges_on_r²SCAN+rVV10's_structure_with_the_mean_potentials_aligned": {"r²SCAN+rVV10": {"valence_band_top_eV": 0.0, "conduction_band_bottom_eV": 0.79}, "HSE06": {"valence_band_top_eV": -0.2, "conduction_band_bottom_eV": 0.96}}, "host_static_permittivity_in_r²SCAN_principal_values": [7.6, 10.7, 10.7], "r²SCAN+rVV10": {"moments_and_shares": "within VASP's atomic spheres", "nearest_atoms_of_the_replaced_atom_Å": {"In": [2.65, 2.65, 2.65]}, "by_charge": {"+1": {"nearest_atoms_Å": {"In": [2.24, 2.24, 2.31, 2.35]}, "guest_off_its_site_Å": 1.56, "largest_move_of_a_host_atom_Å": 1.49, "the_cell's_moment_μB": 0, "highest_filled_orbital": {"eV": -0.19, "percent_on_the_guest": 3}, "lowest_empty_orbital": {"eV": 1.25, "percent_on_the_guest": 1}}, "0": {"nearest_atoms_Å": {"In": [2.25, 2.32, 2.32, 2.36]}, "guest_off_its_site_Å": 1.57, "largest_move_of_a_host_atom_Å": 1.39, "the_cell's_moment_μB": 1, "moment_on_the_guest_μB": 0.12, "highest_filled_orbital": {"eV": -0.16, "percent_on_the_guest": 2}, "lowest_empty_orbital": {"eV": 0.18, "percent_on_the_guest": 12}}, "-1": {"nearest_atoms_Å": {"In": [2.22, 2.29, 2.3, 2.37]}, "guest_off_its_site_Å": 1.47, "largest_move_of_a_host_atom_Å": 1.42, "the_cell's_moment_μB": 0, "highest_filled_orbital": {"eV": -0.1, "percent_on_the_guest": 4}, "lowest_empty_orbital": {"eV": 1.48, "percent_on_the_guest": 4}}}}, "HSE06": {"moments_and_shares": "Hirshfeld's and Voronoi's, in our DFT code", "nearest_atoms_of_the_replaced_atom_Å": {"In": [2.64, 2.64, 2.64]}, "by_charge": {"+1": {"nearest_atoms_Å": {"In": [2.24, 2.24, 2.3, 2.33]}, "guest_off_its_site_Å": 1.56, "largest_move_of_a_host_atom_Å": 1.35, "the_cell's_moment_μB": 0, "highest_filled_orbital": {"eV": -0.23, "percent_on_the_guest": 4}, "lowest_empty_orbital": {"eV": 1.7, "percent_on_the_guest": 3}}, "0": {"nearest_atoms_Å": {"In": [2.25, 2.32, 2.32, 2.34]}, "guest_off_its_site_Å": 1.55, "largest_move_of_a_host_atom_Å": 1.38, "the_cell's_moment_μB": 1, "moment_on_the_guest_μB": 0.17, "highest_filled_orbital": {"eV": -0.17, "percent_on_the_guest": 3}, "lowest_empty_orbital": {"eV": 0.53, "percent_on_the_guest": 16}}, "-1": {"nearest_atoms_Å": {"In": [2.22, 2.28, 2.29, 2.35]}, "guest_off_its_site_Å": 1.43, "largest_move_of_a_host_atom_Å": 1.43, "the_cell's_moment_μB": 0, "highest_filled_orbital": {"eV": -0.12, "percent_on_the_guest": 5}, "lowest_empty_orbital": {"eV": 1.86, "percent_on_the_guest": 4}}}}, "DD-RSH-CAM": {"moments_and_shares": "Hirshfeld's and Voronoi's, in our DFT code", "nearest_atoms_of_the_replaced_atom_Å": {"In": [2.64, 2.64, 2.64]}, "by_charge": {"+1": {"nearest_atoms_Å": {"In": [2.25, 2.25, 2.31, 2.34]}, "guest_off_its_site_Å": 1.55, "largest_move_of_a_host_atom_Å": 1.49, "the_cell's_moment_μB": 0, "highest_filled_orbital": {"eV": -0.22, "percent_on_the_guest": 4}, "lowest_empty_orbital": {"eV": 1.92, "percent_on_the_guest": 2}}, "0": {"nearest_atoms_Å": {"In": [2.26, 2.32, 2.32, 2.36]}, "guest_off_its_site_Å": 1.56, "largest_move_of_a_host_atom_Å": 1.38, "the_cell's_moment_μB": 1, "moment_on_the_guest_μB": 0.17, "highest_filled_orbital": {"eV": -0.19, "percent_on_the_guest": 4}, "lowest_empty_orbital": {"eV": 0.8, "percent_on_the_guest": 16}}, "-1": {"nearest_atoms_Å": {"In": [2.23, 2.29, 2.3, 2.36]}, "guest_off_its_site_Å": 1.43, "largest_move_of_a_host_atom_Å": 1.43, "the_cell's_moment_μB": 0, "highest_filled_orbital": {"eV": -0.14, "percent_on_the_guest": 6}, "lowest_empty_orbital": {"eV": 2.13, "percent_on_the_guest": 4}}}}}, "structure": {"host": {"relaxed_in": "r²SCAN+rVV10", "relaxed_by": "our DFT code", "cell": {"a": 4.019, "c": 25.252}, "sites": [["In", "3a", 0, 0, 0], ["In", "3a", 0, 0, 0.1103], ["Se", "3a", 0, 0, 0.2832], ["Se", "3a", 0, 0, 0.4938]], "starting_structure": "a calculated one from the Materials Project"}, "defect_in_r²SCAN+rVV10": {"supercell_vectors_Å": [[-8.038, 2.32, -8.417], [-2.01, -8.122, -8.417], [-10.048, 1.16, 8.417]], "the_16_nearest_atoms_from_the_guest_by_charge_Å": {"+1": [["In", -0.17, -2.19, 0.44], ["In", 1.43, 0.81, 1.53], ["In", -2.14, 0.86, -0.04], ["In", 1.07, 0.53, -2.02], ["In", -2.76, 0.9, -2.75], ["Se", -0.57, -0.08, -4.06], ["Se", 1.63, 3.46, 1.62], ["Se", 3.84, -0.28, 1.67], ["Se", -2.46, 3.12, 1.37], ["Se", 1.6, -3.82, 1.48], ["In", -0.46, 4.4, 0.23], ["Se", -4.24, -0.21, 1.31], ["Se", -2.25, -3.65, 1.18], ["In", 3.64, -2.56, 0.35], ["Se", 1.39, 2.89, -3.44], ["Se", 1.4, 0.79, 4.44]], "0": [["In", 1.45, 0.7, 1.57], ["In", -0.27, -2.3, 0.07], ["In", -2.16, 0.83, -0.01], ["In", 1.06, 0.62, -2.02], ["In", -0.58, -2.64, -2.8], ["In", -2.7, 0.87, -2.75], ["Se", -0.57, -0.29, -3.94], ["Se", 1.65, 3.36, 1.62], ["Se", -2.44, 3.11, 1.4], ["Se", 3.87, -0.37, 1.67], ["Se", 1.53, -3.77, 1.37], ["In", -0.42, 4.35, 0.26], ["Se", -4.26, -0.23, 1.33], ["Se", -2.27, -3.65, 1.26], ["In", 3.64, -2.62, 0.29], ["Se", 3.24, -0.25, -3.45]], "-1": [["In", 1.4, 0.83, 1.51], ["In", -0.27, -2.27, -0.07], ["In", -2.11, 0.91, -0.08], ["In", 1.04, 0.6, -2.04], ["In", -0.56, -2.74, -2.81], ["In", -2.65, 0.88, -2.82], ["Se", -0.55, -0.32, -3.99], ["Se", 3.84, -0.28, 1.55], ["Se", 1.66, 3.49, 1.56], ["Se", 1.54, -3.73, 1.3], ["Se", -2.47, 3.19, 1.3], ["In", 3.61, -2.54, 0.19], ["Se", -4.25, -0.18, 1.22], ["Se", -2.28, -3.59, 1.24], ["In", -0.43, 4.41, 0.19], ["Se", 1.47, 0.85, 4.42]]}}}, "notes": {"on all the methods": ["Charges from +1 to −3 were calculated, in a supercell of 48 atoms whose images lie 11.9 Å apart. There, at one mean-value k-point, away from Γ, VASP relaxed 66 defect structures with PBEsol, and then, with r²SCAN+rVV10, the best at each charge that the defect held. A relaxation stops, often at its first step in the second functional, once it is predicted to gain under 4 meV more in the first or 8 meV in the second (16 after its first step), and that gain is counted. One that runs out of steps may have up to 50 meV left. The size correction (after Kumagai and Oba) uses a static permittivity of 7.6 to 10.7 by axis. Of the structures in PBEsol, 24 began from random distortions on the reported site, at charges of 0 and −1, and twelve of these came to no usable end. Where PBEsol left other forms near the best there, the lowest few were relaxed in r²SCAN+rVV10 too. Last, ten in PBEsol began from the best structure of a nearby charge, which led to a lower state at a charge of +1. That stage, with its finds carried to nearby charges, lowered the first supercell's own state by 0.62 eV at +1. Since the first supercell's size can decide between close structures, one more of them, at a charge of −1, was relaxed in r²SCAN+rVV10 in a larger one too. No clearly lower state came of that. After all that, one more structure on the reported site was supplied, since other runs of ours suggested a lower state or a further stable charge. At +1 there was one from an earlier pass of this study, which only a hybrid had reached. That one was relaxed in r²SCAN+rVV10 in the first supercell and, if it was sound there, in the larger one, which decides. That lowered r²SCAN+rVV10's own state by 0.23 eV at +1. No such find was supplied at other charges, whose changes in the larger supercell stay as they were. Any other site is compared with this one as it was before those finds. Each of two sites of Se had its own search through the charges. The numbers here are for the site Se2, on which the defect costs least in r²SCAN+rVV10, to within 0.05 eV, at a charge of 0.", "The levels on the other site are only for information, and are from r²SCAN+rVV10's energies in the first supercell, counted from HSE06's valence-band top. On Se1 it costs 0.09 eV more in mid-gap, and has (0/−1) shallow, about 0.04 eV from the valence-band top by a hydrogen-like model.", "Only the nearest neighbours are listed, so longer bonds may be left out.", "An element's sites are numbered in the order in which the structure lists them.", "Every value leaves out spin–orbit coupling, which in r²SCAN+rVV10 narrows the host's gap by 0.02 eV (3%).", "The host was relaxed with its symmetry kept. On a coarser k-mesh that both codes took, VASP's gap with the supercell's PAW files differs from our DFT code's in HSE06 by −0.017 eV (−1.5%), and in DD-RSH-CAM by −0.008 eV (−0.5%).", "DD-RSH-CAM's share of exact exchange comes from the electronic permittivity in r²SCAN, and wasn't made self-consistent. Fitted to the screening in the random-phase approximation on r²SCAN's bands, its inverse range is 1.18 Å⁻¹.", "The search can still miss a lower structure. In 91 settled defects of a random sample, twelve further random starting structures at each charge that they held lowered the least energy at some Fermi level by over 0.1 eV in 11, in r²SCAN's first supercell. The median of those falls was 0.4 eV (17% of the gap), and the largest 1.9 eV. Counting unstable charges too, 27 of 424 states fell by over 0.1 eV. This record's values include no such further random structures.", "To scale any error here, 0.1 eV is 8.7% of this crystal's gap in HSE06. The tests and other runs of ours that the methods' notes cite mostly used earlier builds of the programs."], "on r²SCAN+rVV10": ["Aligned by the mean electrostatic potential, HSE06's valence-band top lies 0.20 eV below r²SCAN+rVV10's, and its conduction-band bottom 0.17 eV above r²SCAN+rVV10's, whose gap is 0.79 eV with the supercell's settings. Unless it is said below, a deep level stays put while those edges move, so its depth changes by that edge's shift.", "With r²SCAN+rVV10, VASP also relaxed the states that are stable or nearly so in a larger supercell, of 128 atoms whose images lie 16.1 Å apart, and corrected them likewise. That changed their energies by +0.08 eV at +1, +0.10 eV at 0 and +0.14 eV at −1. In that cell they and the perfect crystal were last relaxed with four k-points in place of one, which by itself changed their energies by up to 0.02 eV, except that a state with a trapped or a widely spread carrier kept one, and takes that change from a state without it. The results include those changes, while the structures and the relaxation that follows a capture are the first cell's. Any other charge takes the change of the nearest one that was repeated. Counting from the valence-band top, the first cell alone gave (+1/0) at 0.01 eV; (0/−1) at 0.34 eV. A still larger cell might move the formation energy by up to as much again, either way.", "At a charge of −1, it has 4 In at 2.22 to 2.37 Å, where Se had 3 In at 2.64 Å, and lies 1.5 Å off the site, and one In atom has moved 1.4 Å off its site. At a charge of 0, with one unpaired electron and 71% of the atoms' spin on one B, two In and two Se, it has 4 In at 2.25 to 2.36 Å, where Se had 3 In at 2.64 Å, and lies 1.6 Å off the site, and one In atom has moved 1.4 Å off its site. At a charge of +1, it has 4 In at 2.24 to 2.35 Å, where Se had 3 In at 2.64 Å, and lies 1.6 Å off the site, and 2 In atoms have moved 1.3 to 1.5 Å off their sites.", "At a charge of 0 the defect can capture an electron from the conduction-band bottom, which frees 0.77 eV. The atoms then move, by 3.8 amu^½ Å in mass-weighted distance, and give 0.28 eV to phonons, so the emission peaks at 0.50 eV. Of that relaxation, 0.06 eV is the correction for the cell's size, mostly for the ions' polarisation beyond it. The motion and its forces are only those within the cell. By the forces that set off that motion, the phonons' mean energy is 25 meV, and so the Huang–Rhys factor is 11. That makes the band 0.20 eV wide at half its height in the cold, and 0.29 eV at 300 K. The two states' parabolas cross 0.22 eV up, which is the classical barrier to capture without light. Any error in HSE06's gap passes into these energies. Stiff modes rule the phonons' mean energy, so the Huang–Rhys factor is a lower bound. In our tests of an earlier version of this method in GaN, emission peaks were 0.15 to 0.9 eV too low, or 4 to 26% of its gap.", "These numbers aren't settled, and are only for information. With the Fermi level at the valence-band top, the formation energy came out at 7.90 eV at a charge of −3.", "The level (+1/0) lies inside r²SCAN's own valence band, and would leave the gap if it moved with that edge to HSE06's. The level (+1/0) lies so near the valence-band top that the charge +1 may not be stable.", "The chemical potentials rest on energies at 0 K in r²SCAN+rVV10, by our DFT code, of the elements, the host and any competing phases, each relaxed within its symmetry and searched for lower magnetic states in small cells. Those phases were picked from lists of known and predicted crystals by earlier calculations and learned potentials' estimates, so one may have been missed. Unmeasured cells that seem to be only the host with a little of the guest weren't counted."], "on HSE06": ["Our DFT code then relaxed the perfect cell and seven of the defect's structures in HSE06, on the same lattice but without dispersion forces. The perfect cell's atoms moved by up to 0.03 Å, which gained 0.04 eV, and the defect's structures were given the same moves beforehand. The valence-band top and the gap of 1.15 eV are HSE06's by our DFT code for the crystal's own cell, whose atoms were relaxed likewise, but on a k-mesh and with its symmetry kept. That narrowed the gap by 0.01 eV.", "At each structure's end our DFT code searched for a lower electronic state, with the net spin free. The atoms were held in that search, so it can miss a state that is lower only once they have moved. For the states that count it found none more than 0.03 eV lower.", "Last, this hybrid relaxed the defect straight from each supplied structure. At +1 that gave no clearly lower state that is counted.", "With r²SCAN+rVV10, VASP also relaxed the states that are stable or nearly so in a larger supercell, of 128 atoms whose images lie 16.1 Å apart, and corrected them likewise. That changed their energies by +0.08 eV at +1, +0.10 eV at 0 and +0.14 eV at −1. In that cell they and the perfect crystal were last relaxed with four k-points in place of one, which by itself changed their energies by up to 0.02 eV, except that a state with a trapped or a widely spread carrier kept one, and takes that change from a state without it. HSE06 wasn't run in that cell, and its energies at those charges are given the same changes. Any other charge takes the change of the nearest one that was repeated.", "As the Fermi level rises through the gap, the defect's charge goes from +1 to 0, then −1. (+1/0) lies 0.16 eV above the valence-band top and 0.98 eV below the conduction-band bottom. (0/−1) lies 0.34 eV above the valence-band top and 0.80 eV below the conduction-band bottom.", "Counting from the valence-band top, the study from r²SCAN+rVV10's energies, in HSE06's gap of 1.16 eV on r²SCAN's structure, has (+1/0) at 0.03 eV; (0/−1) at 0.38 eV.", "At a charge of −1, it has 4 In at 2.22 to 2.35 Å, where Se had 3 In at 2.63 Å, and lies 1.4 Å off the site, and one In atom has moved 1.4 Å off its site. At a charge of 0, with one unpaired electron and 71% of the atoms' spin on two In, one B and two Se, it has 4 In at 2.25 to 2.34 Å, where Se had 3 In at 2.63 Å, and lies 1.6 Å off the site, and one In atom has moved 1.4 Å off its site. At a charge of +1, it has 4 In at 2.24 to 2.33 Å, where Se had 3 In at 2.63 Å, and lies 1.6 Å off the site, and 2 In atoms have moved 1.3 to 1.4 Å off their sites.", "The defect's own relaxation in HSE06 gained 0.31 eV at +1, 0.02 eV at 0, 0.01 eV at −1, 0.01 eV at −2 and 0.01 eV at −3.", "At a charge of 0 the defect can capture an electron from the conduction-band bottom, which frees 0.80 eV. The atoms then move, by 4.1 amu^½ Å in mass-weighted distance, and give 0.33 eV to phonons, so the emission peaks at 0.47 eV. Of that relaxation, 0.06 eV is the correction for the cell's size, mostly for the ions' polarisation beyond it. The motion and its forces are only those within the cell. By the forces that set off that motion, the phonons' mean energy is 25 meV, and so the Huang–Rhys factor is 13. That makes the band 0.21 eV wide at half its height in the cold, and 0.32 eV at 300 K. The two states' parabolas cross 0.17 eV up, which is the classical barrier to capture without light. Any error in HSE06's gap passes into these energies. Stiff modes rule the phonons' mean energy, so the Huang–Rhys factor is a lower bound. This hybrid's light, as it's calculated here, wasn't checked against measurement.", "The charge 0 is stable by only 0.09 eV, which is within this method's error, so it may not be stable at all."], "on DD-RSH-CAM": ["Our DFT code then relaxed the perfect cell and seven of the defect's structures in DD-RSH-CAM, on the same lattice but without dispersion forces. The perfect cell's atoms moved by up to 0.01 Å, which gained 0.04 eV, and the defect's structures were given the same moves beforehand. The valence-band top and the gap of 1.45 eV are DD-RSH-CAM's by our DFT code for the crystal's own cell, whose atoms were relaxed likewise, but on a k-mesh and with its symmetry kept. That narrowed the gap by 0.03 eV. DD-RSH-CAM's share of exact exchange falls from 100% at short range to 14% at long range, which is the inverse of the crystal's electronic permittivity, and is half way between at 0.4 Å.", "At each structure's end our DFT code searched for a lower electronic state, with the net spin free. The atoms were held in that search, so it can miss a state that is lower only once they have moved. For the states that count it found none more than 0.03 eV lower.", "Last, this hybrid relaxed the defect straight from each supplied structure. At +1 that gave no clearly lower state that is counted.", "With r²SCAN+rVV10, VASP also relaxed the states that are stable or nearly so in a larger supercell, of 128 atoms whose images lie 16.1 Å apart, and corrected them likewise. That changed their energies by +0.08 eV at +1, +0.10 eV at 0 and +0.14 eV at −1. In that cell they and the perfect crystal were last relaxed with four k-points in place of one, which by itself changed their energies by up to 0.02 eV, except that a state with a trapped or a widely spread carrier kept one, and takes that change from a state without it. DD-RSH-CAM wasn't run in that cell, and its energies at those charges are given the same changes. Any other charge takes the change of the nearest one that was repeated.", "As the Fermi level rises through the gap, the defect's charge goes from +1 to 0, then −1. (+1/0) lies 0.33 eV above the valence-band top and 1.12 eV below the conduction-band bottom. (0/−1) lies 0.49 eV above the valence-band top and 0.96 eV below the conduction-band bottom.", "Counting from the valence-band top, the study from r²SCAN+rVV10's energies, in HSE06's gap of 1.2 eV, has (+1/0) at 0.03 eV; (0/−1) at 0.38 eV. That puts (+1/0) 1.13 eV and (0/−1) 0.77 eV below HSE06's conduction-band bottom.", "At a charge of −1, it has 4 In at 2.23 to 2.36 Å, where Se had 3 In at 2.63 Å, and lies 1.4 Å off the site, and one In atom has moved 1.4 Å off its site. At a charge of 0, with one unpaired electron and 72% of the atoms' spin on two In, one B and two Se, it has 4 In at 2.26 to 2.36 Å, where Se had 3 In at 2.63 Å, and lies 1.6 Å off the site, and one In atom has moved 1.4 Å off its site. At a charge of +1, it has 4 In at 2.25 to 2.34 Å, where Se had 3 In at 2.63 Å, and lies 1.5 Å off the site, and 2 In atoms have moved 1.3 to 1.5 Å off their sites.", "The defect's own relaxation in DD-RSH-CAM gained 0.32 eV at +1, 0.02 eV at 0, 0.01 eV at −1, 0.01 eV at −2 and 0.01 eV at −3.", "At a charge of 0 the defect can capture an electron from the conduction-band bottom, which frees 0.96 eV. The atoms then move, by 4.2 amu^½ Å in mass-weighted distance, and give 0.33 eV to phonons, so the emission peaks at 0.63 eV. Of that relaxation, 0.06 eV is the correction for the cell's size, mostly for the ions' polarisation beyond it. The motion and its forces are only those within the cell. By the forces that set off that motion, the phonons' mean energy is 24 meV, and so the Huang–Rhys factor is 13. That makes the band 0.21 eV wide at half its height in the cold, and 0.32 eV at 300 K. The two states' parabolas cross 0.30 eV up, which is the classical barrier to capture without light. Any error in DD-RSH-CAM's gap passes into these energies. Stiff modes rule the phonons' mean energy, so the Huang–Rhys factor is a lower bound. This hybrid's light, as it's calculated here, wasn't checked against measurement.", "The charge 0 is stable by only 0.08 eV, which is within this method's error, so it may not be stable at all."]}, "run_times": ["HSE06 single point, with a search for lower states, in our DFT code, 2 runs (48 atoms): 106 to 505 s each on 8 vCPUs (Intel Xeon).", "HSE06 relaxation, with a search for lower states, in our DFT code, 9 runs (48 atoms): 190 to 2,768 s each on 8 vCPUs (AMD EPYC, Intel Xeon).", "HSE06 band edges of the host in our DFT code (4 atoms): 7 s on 16 vCPUs (AMD EPYC).", "HSE06 relaxation of the host's own cell in our DFT code (4 atoms): 19 s on 8 vCPUs (Intel Xeon).", "HSE06 band edges of the host in our DFT code (4 atoms): 14 s on 8 vCPUs (Intel Xeon).", "DD-RSH-CAM single point, with a search for lower states, in our DFT code, 2 runs (48 atoms): 200 to 323 s each on 8 vCPUs (Intel Xeon).", "DD-RSH-CAM relaxation, with a search for lower states, in our DFT code, 9 runs (48 atoms): 364 to 2,583 s each on 8 vCPUs (AMD EPYC, Intel Xeon).", "DD-RSH-CAM band edges of the host in our DFT code (4 atoms): 10 s on 16 vCPUs (AMD EPYC).", "DD-RSH-CAM relaxation of the host's own cell in our DFT code (4 atoms): 23 s on 8 vCPUs (Intel Xeon).", "DD-RSH-CAM band edges of the host in our DFT code (4 atoms): 13 s on 8 vCPUs (AMD EPYC).", "HSE06 single point of a reference in our DFT code, 2 runs (3 to 12 atoms): 17 to 18 s each on 8 vCPUs (AMD EPYC).", "r²SCAN+rVV10 single point, with a search for lower states, in our DFT code, 4 runs (48 atoms): 45 to 280 s each on 8 vCPUs (AMD EPYC, Intel Xeon).", "r²SCAN+rVV10 single point of a reference in our DFT code, 2 runs (3 to 12 atoms): 3 s each on 8 vCPUs (AMD EPYC).", "G₀W₀ of the host in our DFT code (4 atoms): 77 s on 16 vCPUs (Intel Xeon).", "G₀W₀ of a doped supercell in our DFT code, 2 runs (48 atoms): 63 to 200 s each on 16 vCPUs (AMD EPYC, Intel Xeon)."]}